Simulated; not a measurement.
{"material": "amorphous SiO₂/largely crystalline HfO₂ with an oxide layer of 50% B and 50% Mo", "family": "dipole layers between amorphous silica and largely crystalline hafnia", "design": {"dopant": "Mo", "codopant": "B", "share": 50}, "added_cations_1e14_per_cm2": {"B": 3.63, "Mo": 3.63}, "method": "Learned potentials made this structure. NEP89 quenched the two films, and PET-MAD relaxed them, and then, with every mass set to 25 u, melted the middle of the stack at 5000 K, held it at 3200 K for 4.5 ps, cooled it to 1400 K in 9 ps and then to 100 K, and relaxed it. r²SCAN at 500 eV (PAW, Γ point, dipole correction) then relaxed it for up to 12 steps, towards 0.12 eV/Å. Atoms tagged 0 stayed where the potentials put them, and those tagged 2 moved as one body. The undoped stacks' and crystalline oxides' values were calculated beforehand in the DFT code, with the same PAW files. A threshold shift is the vacuum step of a blank, which is the same stack with a layer of HfO₂, less this stack's.", "check_against_measurements": "This method missed its check: for six elements, differences between mean shifts were 0.32 V off, where 0.25 was allowed and predicting no change gives 0.44. That supports a large change's direction, and not its size. The other quantities are unchecked. No measured shift was compared for B. No measured shift was compared for Mo.", "limits": "There is no silicon channel, gate metal or fixed charge, and the layer was put at the interface by hand. The potentials have no explicit long-range electrostatics. PET-MAD's energies favour large dipoles more than r²SCAN's do, so it probably exaggerates differences between layers. The slab's free faces can set its gap. The melt's height is fixed by an assumed volume for each oxide, which the added thickness mostly repeats.", "note": "This is one small glass. Its step scatters from glass to glass by 0.6 to 1.2 V, depending on the layer, so only the mean of many is a prediction. A state's shares are as the DFT code divides it among the atoms, and another division would give other shares.", "zero_of_the_shifts": "The blank only adds HfO₂ to HfO₂, which should shift nothing, yet its vacuum step lies 0.26 ± 0.05 V from that of the stack with no layer, for an unknown cause. So the zero of these shifts is unsure by about that much, and those from the blank were mostly more negative than the measured ones. This layer's mean shift is negative from the blank and positive from the stack with no layer, so the calculation doesn't show which way it moves a threshold.", "threshold_shift_of_all_cells_V": {"mean": -0.224, "standard_error": 0.072, "cells": 122, "mean_from_the_stack_with_no_layer": 0.048}, "r2SCAN": {"vacuum_step_hafnia_less_silica_eV": -0.455, "slab_gap_eV": 2.135, "highest_filled_state_shares": {"Si": 0.0, "O": 0.95, "Hf": 0.05, "B": 0.0, "Mo": 0.0}, "lowest_empty_state_shares": {"Si": 0.01, "O": 0.38, "Hf": 0.02, "B": 0.0, "Mo": 0.59}, "threshold_shift_V": -1.377, "largest_force_left_eV_per_angstrom": 0.081, "dopants": {"B": {"effective_coordination_number": 2.98, "oxygen_bond_angstrom": 1.369, "share_of_its_oxygens_on_Si": 0.75, "share_of_its_oxygens_on_Hf": 0.17}, "Mo": {"effective_coordination_number": 4.23, "oxygen_bond_angstrom": 1.805, "share_of_its_oxygens_on_Si": 0.18, "share_of_its_oxygens_on_Hf": 0.59}}, "Si_O_Si_bridges": 42, "oxygens_on_one_Si": 12, "O_O_bonds": 0}, "structure_from_the_learned_potentials": {"cell_angstrom": [10.5, 10.5, 30.0], "elements": "Si O O O O Si O Si O O O O O O O O Si O O O O Si Si O Si Si Si Si O O O O O O O O O Si O O O Si Si O O O Si O Si Si Si Si O O Si O O O O O O O Si Si O O Si Si O Si O O Hf O O O Hf O O Hf O Hf Hf Hf O O O Hf Hf Hf O O O O O O O O O O O Hf O Hf Hf O O O Hf Hf O Hf O Hf O O O O O Hf Hf O O O O O Hf O O O O Hf Hf O Hf O O O O O O O Hf Hf B O B O B B O Mo O O O O O Mo O Mo O O O Mo O O O O O O", "tags": "11111001100110100000000001110111011111111100100110011011011010110000000121211111112121121212121212212222112111111121222221222111221221112222122211111111111111111111111111", "positions_angstrom": [[2.57, 9.633, 10.969], [7.272, 4.846, 12.111], [8.378, 4.491, 19.295], [3.757, 5.828, 11.18], [3.954, 10.326, 10.46], [8.188, 0.898, 6.883], [1.486, 5.811, 5.234], [3.374, 0.07, 13.682], [7.264, 5.157, 14.777], [5.612, 6.841, 7.231], [10.018, 4.666, 8.493], [8.33, 3.428, 10.121], [9.585, 5.254, 13.356], [2.063, 1.444, 7.854], [1.649, 5.724, 9.742], [3.98, 1.221, 5.905], [5.26, 0.381, 6.476], [0.76, 6.857, 7.549], [5.217, 0.581, 8.077], [10.128, 4.132, 5.987], [8.543, 2.496, 7.21], [6.962, 6.324, 8.029], [1.515, 7.2, 6.143], [6.756, 0.891, 6.071], [4.861, 9.972, 9.185], [7.624, 9.492, 13.641], [9.64, 2.56, 10.622], [7.994, 1.712, 12.961], [9.312, 0.175, 5.909], [6.479, 1.937, 12.407], [9.269, 5.821, 10.836], [2.913, 4.547, 15.059], [3.102, 7.544, 6.357], [2.425, 8.043, 10.765], [4.004, 1.36, 12.977], [2.468, 9.846, 12.569], [6.254, 9.403, 9.717], [10.351, 5.209, 11.92], [1.447, 10.385, 10.106], [10.392, 1.747, 9.417], [6.838, 5.568, 9.509], [5.074, 2.543, 12.884], [1.259, 4.335, 5.948], [4.125, 8.691, 8.492], [1.221, 6.051, 12.156], [7.865, 5.227, 7.164], [2.407, 1.551, 6.224], [8.73, 9.022, 10.464], [8.109, 4.612, 13.514], [0.943, 5.465, 8.37], [9.067, 4.085, 7.242], [7.735, 9.155, 9.173], [8.376, 3.042, 13.776], [0.387, 9.993, 7.773], [2.294, 6.47, 10.999], [0.096, 3.65, 11.416], [1.448, 0.438, 5.528], [9.037, 1.497, 11.724], [4.526, 3.694, 11.866], [7.754, 7.709, 8.462], [4.58, 5.587, 13.344], [8.077, 10.421, 8.228], [7.896, 4.946, 10.581], [4.476, 4.683, 14.679], [0.643, 8.482, 5.591], [5.111, 9.277, 6.152], [0.287, 9.986, 6.15], [4.492, 8.036, 7.035], [2.027, 2.975, 5.49], [0.948, 0.635, 8.774], [1.867, 4.512, 7.451], [4.985, 8.253, 16.235], [8.438, 9.722, 23.227], [6.275, 0.905, 19.081], [4.557, 9.716, 24.714], [5.909, 2.948, 20.517], [10.143, 0.928, 20.6], [3.544, 8.032, 19.017], [1.002, 0.854, 18.939], [4.412, 6.957, 17.558], [4.488, 9.626, 14.351], [4.801, 7.95, 20.69], [0.604, 0.961, 24.324], [10.228, 7.862, 20.633], [7.323, 0.974, 22.944], [8.684, 6.291, 21.124], [8.716, 9.733, 21.038], [5.855, 0.968, 24.338], [2.262, 2.632, 19.374], [3.195, 6.206, 23.233], [0.611, 6.102, 20.418], [1.748, 9.708, 24.752], [0.142, 10.168, 16.544], [4.558, 6.21, 24.715], [3.496, 6.277, 21.163], [1.75, 6.206, 24.752], [8.681, 2.634, 21.084], [7.003, 6.222, 24.766], [1.753, 2.707, 24.751], [0.389, 3.741, 18.448], [4.608, 4.466, 22.75], [0.606, 7.959, 24.329], [4.604, 0.964, 22.752], [0.605, 4.459, 24.328], [2.256, 9.714, 19.429], [0.878, 5.121, 15.948], [4.561, 2.718, 24.707], [3.296, 4.291, 19.072], [7.499, 2.575, 19.37], [7.407, 6.346, 19.455], [2.672, 10.004, 17.259], [4.914, 1.016, 20.654], [0.722, 2.776, 20.741], [10.002, 4.487, 20.613], [9.85, 0.973, 22.74], [3.453, 2.727, 21.126], [9.855, 7.967, 22.745], [4.608, 7.958, 22.755], [9.808, 9.722, 24.698], [5.854, 4.468, 24.34], [8.441, 6.222, 23.233], [0.798, 9.655, 20.888], [7.326, 7.97, 22.948], [7.004, 2.72, 24.76], [7.0, 9.72, 24.757], [5.966, 9.715, 20.917], [4.526, 4.601, 20.6], [5.968, 6.152, 20.825], [2.077, 0.959, 22.936], [9.809, 6.217, 24.706], [7.769, 6.258, 17.275], [8.439, 2.723, 23.229], [3.194, 9.71, 23.235], [8.872, 4.132, 16.45], [7.409, 9.749, 19.428], [2.749, 6.364, 16.656], [9.852, 4.47, 22.744], [2.081, 7.957, 22.943], [7.325, 4.475, 22.949], [2.077, 4.458, 22.938], [8.778, 0.981, 19.119], [9.811, 2.718, 24.7], [5.856, 7.966, 24.342], [3.193, 2.71, 23.23], [8.261, 9.057, 11.73], [2.33, 0.618, 14.831], [2.246, 5.392, 15.905], [8.033, 0.505, 14.051], [5.372, 8.888, 15.122], [4.316, 5.026, 12.114], [6.693, 8.79, 14.733], [6.903, 4.902, 16.637], [6.784, 3.316, 17.412], [3.482, 0.943, 19.302], [3.46, 9.632, 21.103], [6.191, 8.033, 19.038], [8.822, 7.912, 19.129], [0.011, 3.722, 16.706], [0.657, 8.488, 18.649], [1.696, 0.731, 16.536], [9.77, 7.542, 16.224], [5.141, 5.382, 15.988], [0.162, 2.162, 15.936], [9.732, 8.752, 17.383], [5.718, 5.509, 18.338], [8.916, 8.711, 12.92], [8.105, 9.494, 17.381], [5.141, 3.238, 14.371], [2.362, 2.253, 17.18], [7.01, 9.562, 12.111]]}, "structure_after_r2SCAN": {"cell_angstrom": [10.5, 10.5, 30.0], "elements": "Si O O O O Si O Si O O O O O O O O Si O O O O Si Si O Si Si Si Si O O O O O O O O O Si O O O Si Si O O O Si O Si Si Si Si O O Si O O O O O O O Si Si O O Si Si O Si O O Hf O O O Hf O O Hf O Hf Hf Hf O O O Hf Hf Hf O O O O O O O O O O O Hf O Hf Hf O O O Hf Hf O Hf O Hf O O O O O Hf Hf O O O O O Hf O O O O Hf Hf O Hf O O O O O O O Hf Hf B O B O B B O Mo O O O O O Mo O Mo O O O Mo O O O O O O", "tags": "11111001100110100000000001110111011111111100100110011011011010110000000121211111112121121212121212212222112111111121222221222111221221112222122211111111111111111111111111", "positions_angstrom": [[2.583, 9.699, 11.009], [7.315, 4.883, 12.134], [8.455, 4.702, 19.38], [3.781, 5.944, 11.177], [3.969, 10.349, 10.46], [8.188, 0.898, 6.883], [1.486, 5.811, 5.234], [3.394, 0.242, 13.715], [7.362, 5.29, 14.805], [5.612, 6.841, 7.231], [10.018, 4.666, 8.493], [8.337, 3.455, 10.118], [9.638, 5.27, 13.354], [2.063, 1.444, 7.854], [1.691, 5.779, 9.71], [3.98, 1.221, 5.905], [5.26, 0.381, 6.476], [0.76, 6.857, 7.549], [5.217, 0.581, 8.077], [10.128, 4.132, 5.987], [8.543, 2.496, 7.21], [6.962, 6.324, 8.029], [1.515, 7.2, 6.143], [6.756, 0.891, 6.071], [4.861, 9.972, 9.185], [7.647, 9.542, 13.629], [9.642, 2.579, 10.62], [7.996, 1.78, 12.991], [9.312, 0.175, 5.909], [6.474, 2.016, 12.466], [9.294, 5.838, 10.832], [3.017, 4.807, 15.081], [3.102, 7.544, 6.357], [2.391, 8.114, 10.819], [3.97, 1.568, 13.024], [2.505, 9.985, 12.6], [6.253, 9.395, 9.716], [10.378, 5.218, 11.91], [1.464, 10.43, 10.118], [10.377, 1.747, 9.411], [6.853, 5.583, 9.517], [5.096, 2.699, 12.928], [1.259, 4.335, 5.948], [4.125, 8.691, 8.492], [1.244, 6.057, 12.129], [7.865, 5.227, 7.164], [2.407, 1.551, 6.224], [8.737, 9.028, 10.454], [8.148, 4.671, 13.549], [0.943, 5.465, 8.37], [9.067, 4.085, 7.242], [7.734, 9.153, 9.172], [8.382, 3.097, 13.825], [0.387, 9.993, 7.773], [2.301, 6.528, 10.988], [0.12, 3.666, 11.387], [1.448, 0.438, 5.528], [9.023, 1.556, 11.742], [4.594, 3.844, 11.881], [7.754, 7.709, 8.462], [4.678, 5.77, 13.322], [8.077, 10.421, 8.228], [7.913, 4.97, 10.597], [4.579, 4.912, 14.69], [0.643, 8.482, 5.591], [5.111, 9.277, 6.152], [0.287, 9.986, 6.15], [4.492, 8.036, 7.035], [2.027, 2.975, 5.49], [0.948, 0.635, 8.774], [1.867, 4.512, 7.451], [4.991, 8.51, 16.274], [8.485, 9.939, 23.332], [6.324, 1.125, 19.191], [4.604, 9.932, 24.818], [5.958, 3.175, 20.6], [10.192, 1.152, 20.701], [3.614, 8.252, 19.095], [1.055, 1.071, 19.032], [4.498, 7.202, 17.619], [4.567, 9.835, 14.334], [4.847, 8.156, 20.783], [0.65, 1.177, 24.428], [10.263, 8.087, 20.736], [7.37, 1.19, 23.048], [8.708, 6.518, 21.212], [8.764, 9.943, 21.13], [5.902, 1.185, 24.442], [2.318, 2.835, 19.454], [3.242, 6.423, 23.337], [0.642, 6.324, 20.532], [1.796, 9.925, 24.856], [0.199, 10.404, 16.63], [4.605, 6.426, 24.819], [3.544, 6.496, 21.258], [1.797, 6.422, 24.856], [8.723, 2.856, 21.179], [7.05, 6.438, 24.87], [1.8, 2.924, 24.855], [0.46, 3.932, 18.515], [4.655, 4.682, 22.854], [0.653, 8.176, 24.433], [4.651, 1.18, 22.856], [0.652, 4.675, 24.432], [2.31, 9.922, 19.524], [0.986, 5.295, 16.034], [4.608, 2.934, 24.811], [3.373, 4.478, 19.152], [7.544, 2.802, 19.45], [7.481, 6.56, 19.499], [2.727, 10.2, 17.362], [4.963, 1.234, 20.755], [0.771, 2.998, 20.828], [10.047, 4.703, 20.727], [9.898, 1.189, 22.845], [3.493, 2.926, 21.222], [9.902, 8.184, 22.849], [4.655, 8.175, 22.86], [9.855, 9.939, 24.803], [5.901, 4.685, 24.444], [8.488, 6.438, 23.337], [0.848, 9.879, 20.99], [7.373, 8.187, 23.052], [7.05, 2.936, 24.864], [7.047, 9.936, 24.861], [6.015, 9.925, 21.007], [4.553, 4.801, 20.72], [6.0, 6.333, 20.826], [2.124, 1.175, 23.04], [9.856, 6.433, 24.81], [7.885, 6.452, 17.32], [8.486, 2.939, 23.333], [3.241, 9.926, 23.339], [8.933, 4.31, 16.531], [7.453, 9.968, 19.526], [2.846, 6.569, 16.732], [9.899, 4.687, 22.848], [2.128, 8.174, 23.047], [7.372, 4.692, 23.053], [2.124, 4.674, 23.042], [8.829, 1.207, 19.217], [9.858, 2.935, 24.805], [5.903, 8.182, 24.446], [3.24, 2.927, 23.334], [8.273, 9.078, 11.721], [2.379, 0.75, 14.901], [2.345, 5.603, 15.97], [8.061, 0.548, 14.043], [5.402, 9.068, 15.127], [4.379, 5.176, 12.118], [6.709, 8.855, 14.722], [6.99, 5.106, 16.693], [6.835, 3.534, 17.492], [3.538, 1.144, 19.396], [3.505, 9.837, 21.198], [6.243, 8.244, 19.113], [8.872, 8.131, 19.21], [0.084, 3.914, 16.781], [0.695, 8.706, 18.744], [1.769, 0.928, 16.621], [9.854, 7.792, 16.299], [5.256, 5.638, 15.975], [0.265, 2.368, 15.984], [9.794, 8.987, 17.472], [5.818, 5.734, 18.31], [8.921, 8.729, 12.917], [8.156, 9.694, 17.474], [5.202, 3.44, 14.393], [2.444, 2.445, 17.266], [7.036, 9.616, 12.098]]}, "run_times": ["melt and quench of 2 cells with the learned potential PET-MAD, 64 runs (170 atoms): 2,168 to 5,358 s each on 4 vCPUs (AMD EPYC, Intel Xeon).", "r²SCAN relaxation, 128 runs (170 atoms): 112 to 1,341 s each on 16 vCPUs (AMD EPYC, Intel Xeon).", "HSE06 single point, 4 runs (170 atoms): 652 to 922 s each on 16 vCPUs (AMD EPYC, Intel Xeon)."]}